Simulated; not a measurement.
{"formula": "CaCoO3", "space_group": "P2_1/m", "property": "band gap", "method": {"name": "HSE06, without phonons or spin–orbit coupling", "program": "dft", "known_error": "In our tests on 44 magnetic insulators of 3d metals, HSE06 missed the measured gap, mostly an edge of absorption, by 0.7 eV on average, and was usually too wide."}, "notes": ["Whether the gap is direct is judged in the zone of the magnetic cell, which is twice as large as the crystal's primitive cell and folds its bands.", "The remaining notes are on the crystal's structure and ground state.", "r²SCAN+U can choose the wrong magnetic order, or give one to a crystal that really has none.", "With a U, an order of the d orbitals can distort a crystal far more than it really does."], "structure": {"cell": {"a": 2.922, "b": 7.032, "c": 5.034, "beta": 105.77}, "sites": [["Ca", "2e", 0.2517, 0.25, 0.5039], ["Co", "2a", 0, 0, 0], ["O", "2e", 0.9248, 0.25, 0.8723], ["O", "4f", 0.3719, 0.5465, 0.7535]], "relaxed_in": "r²SCAN+U (U = 2.3 eV on Co)", "starting_structure": "a calculated one from the Alexandria database"}, "values": {"band_gap_eV": 2.13, "gap_type": "indirect, but nearly direct", "least_direct_gap_eV": 2.15, "sizes_of_the_largest_moments_within_atomic_spheres_μB": {"Co": 0.96}}, "ground_state": {"method": "r²SCAN+U", "program": "dft", "energy_above_hull_meV_per_atom": 100, "band_gap_eV": 1.23, "magnetic_order": "antiferromagnetic"}, "notes_on_the_results": {"notes": ["The remaining notes are on the crystal's structure and ground state.", "The crystal's relaxation began in space group Cmcm with 10 atoms in the primitive cell, and didn't keep that symmetry."]}, "run_times": {"this_property": ["HSE06 single point with band energies (20 atoms, 40 k-points, bands at 6 k-points, spin-polarised): 70 s on 16 vCPUs (Intel Xeon)."]}}